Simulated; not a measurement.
{"formula": "Ag5IO6", "space_group": "R-3c", "property": "an insulator's gap by self-consistent GW, the same whatever the starting functional", "method": {"name": "QSGW, starting from the crystal as relaxed in r²SCAN", "program": "VASP 6.6.1; our DFT code", "as_run": ["QSGW, by VASP on top of our DFT code's G₀W₀, on the structure that r²SCAN relaxed in our DFT code, without spin–orbit coupling or phonons. Starting from HSE06, the levels and orbitals are iterated in both G and the screening."], "by_quantity": ["band gap, least direct gap: QSGW"], "in_general": "Quasiparticle self-consistent GW iterates the levels and orbitals until they reproduce themselves, so it doesn't depend on the starting functional. Its screening lacks the attraction between electrons and holes and is too weak, so its gaps were 0.55 eV wider than measured ones on average over 154 crystals (Großmann and colleagues, 2025). Spin–orbit coupling and phonons, which both narrow gaps, are left out. Our DFT code calculates the first step and VASP the further cycles. Our own scripts extrapolate the first step in plane waves and k-points, add the cycles' change, corrected for their coarse mesh, and interpolate onto denser bands."}, "notes": ["QSGW, by VASP on top of our DFT code's G₀W₀, on the structure that r²SCAN relaxed in our DFT code, without spin–orbit coupling or phonons. Starting from HSE06, the levels and orbitals are iterated in both G and the screening."], "structure": {"cell": {"a": 5.9, "c": 32.557}, "sites": [["Ag", "12c", 0, 0, 0.1486], ["Ag", "18e", 0.2962, 0, 0.25], ["I", "6b", 0, 0, 0], ["O", "36f", 0.051, 0.2873, 0.4666]], "relaxed_in": "r²SCAN", "starting_structure": "a measured one from the Crystallography Open Database"}, "values": {"band_gap_by_QSGW_in_eV": 2.15, "least_direct_gap_by_QSGW_in_eV": 2.21}, "notes_on_the_results": {"notes": ["Band gap by QSGW: 2.15 eV, indirect, from the zone-boundary point k = (0, 0.5, 1) to Γ. The least direct gap is 2.21 eV, at Γ. Other k-points, in another valley or along a flat band, lie so near an edge in energy that whether the gap is direct is too close to tell. Taken at face value, the valence band is 0.02 eV lower at a point near k = (0.01, 0.33, 0.09) than at the zone-boundary point k = (0, 0.5, 1). Here k is in the reciprocal axes of the conventional cell.", "Between the two edge states HSE06 gives a gap of 1.10 eV, one step of GW from it gives 1.61 and QSGW gives 2.15.", "Spin–orbit coupling changes r²SCAN's gap by under 0.02 eV, which isn't included."], "on_the_method": {"caveats": ["The numerical error is about ±0.12 eV, its largest part from the cycles' basis."], "uncertainty_of_the_calculation": {"band gap": "0.12 eV"}}}, "run_times": {"this_calculation": ["Our DFT code, G₀W₀@HSE06 quasiparticle energies with their ground state (24 atoms, 4 k-points, 891 bands, 100 eV screening cutoff): 2.0 min on 4 vCPUs (Intel Xeon).", "Our DFT code, G₀W₀@HSE06 quasiparticle energies with their ground state, 3 runs (24 atoms): from 36 s (4 k-points, 947 bands, 105 eV screening cutoff) to 91 s (4 k-points, 1,722 bands, 165 eV screening cutoff) on 16 vCPUs, summing to 2.8 min.", "Our DFT code, G₀W₀@HSE06 quasiparticle energies with their ground state (24 atoms, 4 k-points, 3,262 bands, 260 eV screening cutoff): 3.3 min on 60 vCPUs (AMD EPYC).", "Our DFT code, r²SCAN single point with band energies, 3 runs (24 atoms): from 11 s (81 k-points, bands at 4 k-points) to 37 s (49 k-points, bands at 9 k-points) on 4 vCPUs, summing to 61 s.", "Our DFT code, r²SCAN+SOC single point with band energies, 2 runs (24 atoms, 49 k-points): 15 s (bands at 9 k-points) and 55 s (with a search for the band edges over many further k-points) on 16 vCPUs."]}}